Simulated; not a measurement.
{"material": "K(110) on TaN(10−10) (tungsten carbide structure)", "family": "metal films on conducting carbides and nitrides", "design": {"metal": "K(110)", "substrate": "theta-TaN(10-10)"}, "interface": "K(110) on TaN(10−10) (tungsten carbide structure)", "metal_structure": "bcc", "model": "A clean film on a clean face, at 0 K. It is strained to a common cell with at least six of its atoms to a layer, and never to a smaller one or a multiple of that, even where the two lattices match, so it usually meets the face at many different sites. The work of adhesion is the work to part them, or twice the metal's surface energy if that is less. The contact angle follows from it by the Young–Dupré equation.", "method": "r²SCAN+rVV10 with PAW at 450 eV, in the DFT code. The learned potential PET-MAD searched for the face's reconstruction and the film's placing, and DFT relaxed the lowest that it found, with the ceramic's lower half held and the film's outer layers rigid. There is no dipole correction. Each material's crystal and surface energy, and an insulator's band edges, were calculated once beforehand, and aren't among this design's timed runs.", "check_against_measurements": {"summary": "The work of adhesion was compared with published wetting, mostly read at second hand (Samsonov 1980, Xiao 1996, Nicholas 1998, Frage 2002, and others). Nearly all is of liquid drops, whose works were divided by 0.78, the median ratio of the liquids' measured tensions to the calculated surface energies. Only six pairs on these crystals were scored, too few for a verdict. Changes between Ag, Cu, Co and Ni on TiN were 0.89 J/m² off, against 1.68 for predicting none. The one change of substrate was 2.7 J/m² off, against a single doubtful angle for Co on ZrN, so the least change is supported only for a change of metal. On TiN and TiC, Ag, Cu, Co and Sn came out 0.5 to 1.2 J/m² too high. Pairs that reacted in the laboratory or were disputed were left out, though some are allowed here, such as Co on TiC. The angle was not scored, and the height is unchecked. Those six are all on the rock salt structure. Two that were found later, Cu on Mo₂C and Ag on Ti₂SnC, were missed by 0.1 and 0.2 J/m². The second was calculated to wet fully, so its value is just twice silver's surface energy. The other structures are unchecked, as are films of Sb, Bi and compounds.", "properties": {"work of adhesion": {"bar": "missed, with an error in a change of 1.30 J/m² where at most 0.45 was allowed, on 4 independent changes where 8 were needed", "least_change_taken_as_resolved": "1.5 J/m²"}}}, "work_of_adhesion_J_per_m2": 0.26, "work_to_part_J_per_m2": 1.17, "work_to_part_before_sides_relax_J_per_m2": 1.3, "work_to_part_by_PET_MAD_J_per_m2": 0.87, "given_back_as_sides_relax_J_per_m2": {"film": 0.01, "ceramic": 0.12}, "contact_angle_degrees": 0, "metal_surface_energy_J_per_m2": 0.13, "ceramic_surface_energy_mean_of_both_faces_J_per_m2": 2.44, "first_layer_above_highest_ceramic_atom_angstrom": 2.49, "first_layer_to_nearest_ceramic_atom": {"K–Ta": {"least_angstrom": 3.28, "mean_angstrom": 3.39, "film_atoms": 6, "film_atoms_near_the_least": 6, "near_means_within_angstrom": 0.35}, "K–N": {"least_angstrom": 2.77, "mean_angstrom": 2.83, "film_atoms": 6, "film_atoms_near_the_least": 6, "near_means_within_angstrom": 0.35}}, "in_the_top_angstrom_of_a_cell_of_the_bare_face": "1 N and 1 Ta", "area_angstrom2": 118.1, "film_principal_strains": [0.0475, -0.0543], "angle_as_laid_between_film_shortest_in_plane_bond_and_face_shortest_repeat_degrees": 45.5, "k_mesh": [3, 2, 1], "crystals": ["TaN is indexed in P-6m2, with a = 2.930 Å, c = 2.880 Å, as DFT relaxed it. It started from the Crystallography Open Database's entry 1538016, which PET-MAD relaxed first."], "structure_relaxed_by_PET_MAD": {"cell_angstrom": [[2.93, -8.64, 0.0], [11.719, 5.76, 0.0], [0.0, 0.0, 33.501]], "elements": ["Ta", "Ta", "Ta", "Ta", "Ta", "Ta", "Ta", "Ta", "Ta", "Ta", "Ta", "Ta", "Ta", "Ta", "N", "N", "N", "N", "N", "N", "N", "N", "N", "N", "N", "N", "N", "N", "Ta", "Ta", "Ta", "Ta", "Ta", "Ta", "Ta", "Ta", "Ta", "Ta", "Ta", "Ta", "Ta", "Ta", "N", "N", "N", "N", "N", "N", "N", "N", "N", "N", "N", "N", "N", "N", "Ta", "Ta", "Ta", "Ta", "Ta", "Ta", "Ta", "Ta", "Ta", "Ta", "Ta", "Ta", "Ta", "Ta", "N", "N", "N", "N", "N", "N", "N", "N", "N", "N", "N", "N", "N", "N", "Ta", "Ta", "Ta", "Ta", "Ta", "Ta", "Ta", "Ta", "Ta", "Ta", "Ta", "Ta", "Ta", "Ta", "N", "N", "N", "N", "N", "N", "N", "N", "N", "N", "N", "N", "N", "N", "K", "K", "K", "K", "K", "K", "K", "K", "K", "K", "K", "K", "K", "K", "K", "K", "K", "K", "K", "K", "K", "K", "K", "K"], "positions_angstrom": [[4.371, -7.217, 5.958], [13.161, -1.457, 5.958], [10.231, -4.337, 5.958], [7.301, -4.337, 5.958], [4.371, -4.337, 5.958], [13.161, 1.423, 5.958], [10.231, -1.457, 5.958], [7.301, -1.457, 5.958], [4.371, -1.457, 5.958], [1.441, -1.457, 5.958], [10.231, 4.303, 5.958], [10.231, 1.423, 5.958], [7.301, 1.423, 5.958], [4.371, 1.423, 5.958], [5.835, -5.778, 5.5], [2.905, -5.778, 5.5], [11.694, -2.898, 5.5], [8.764, -2.898, 5.5], [5.835, -2.898, 5.5], [2.905, -2.898, 5.5], [11.694, -0.018, 5.5], [8.764, -0.018, 5.5], [5.835, -0.018, 5.5], [2.905, -0.018, 5.5], [11.694, 5.742, 5.5], [11.694, 2.862, 5.5], [8.764, 2.862, 5.5], [5.835, 2.862, 5.5], [5.86, -5.761, 8.303], [2.93, -5.761, 8.303], [11.72, -2.881, 8.303], [8.79, -2.881, 8.303], [5.86, -2.881, 8.303], [2.93, -2.881, 8.303], [11.72, -0.001, 8.303], [8.79, -0.001, 8.303], [5.86, -0.001, 8.303], [2.93, -0.001, 8.303], [0.0, -0.001, 8.303], [11.72, 2.879, 8.303], [8.79, 2.879, 8.303], [5.86, 2.879, 8.303], [4.395, -4.32, 9.175], [1.465, -4.32, 9.175], [10.254, -1.44, 9.175], [7.325, -1.44, 9.175], [4.395, -1.44, 9.175], [1.465, -1.44, 9.175], [10.254, 1.44, 9.175], [7.325, 1.44, 9.175], [4.395, 1.44, 9.175], [4.395, -7.2, 9.175], [13.184, -1.44, 9.175], [10.254, 4.32, 9.175], [10.254, -4.32, 9.175], [7.325, -4.32, 9.175], [4.396, -5.762, 10.859], [13.186, 0.0, 10.861], [10.256, -2.879, 10.86], [7.327, -2.879, 10.86], [4.398, -2.881, 10.859], [1.467, -2.88, 10.858], [10.257, 0.002, 10.858], [7.326, 0.0, 10.857], [4.396, -0.002, 10.86], [1.468, -0.001, 10.862], [13.187, -2.88, 10.859], [10.257, 2.881, 10.86], [7.328, 2.882, 10.856], [7.326, -5.76, 10.853], [5.864, -4.321, 11.696], [2.934, -4.324, 11.7], [11.721, -1.439, 11.699], [8.791, -1.441, 11.7], [5.862, -1.442, 11.698], [2.934, -1.44, 11.703], [11.722, 1.439, 11.7], [8.791, 1.443, 11.698], [5.862, 1.439, 11.691], [5.863, -7.206, 11.7], [2.933, -7.201, 11.702], [11.723, 4.319, 11.7], [11.721, -4.322, 11.701], [8.792, -4.318, 11.696], [5.875, -5.757, 13.424], [2.932, -5.758, 13.449], [11.713, -2.873, 13.423], [8.791, -2.874, 13.456], [5.864, -2.885, 13.435], [2.943, -2.881, 13.427], [11.721, 0.001, 13.448], [8.78, 0.003, 13.415], [5.862, 0.011, 13.435], [2.935, -0.0, 13.458], [0.005, -0.001, 13.439], [11.72, 2.884, 13.437], [8.788, 2.885, 13.457], [5.857, 2.876, 13.406], [4.399, -4.329, 14.14], [1.466, -4.313, 14.127], [10.254, -1.428, 14.136], [7.317, -1.435, 14.138], [4.404, -1.445, 14.135], [1.469, -1.451, 14.131], [10.256, 1.438, 14.125], [7.327, 1.445, 14.133], [4.394, 1.446, 14.129], [4.397, -7.2, 14.128], [13.187, -1.449, 14.131], [10.254, 4.329, 14.129], [10.254, -4.319, 14.133], [7.337, -4.324, 14.134], [9.081, -5.119, 16.554], [8.738, -10.062, 16.586], [12.911, -2.895, 16.58], [12.657, -8.347, 16.572], [16.594, -0.409, 16.615], [16.351, -5.82, 16.592], [7.921, -7.3, 20.434], [4.563, -3.741, 20.501], [11.938, -5.508, 20.438], [8.61, -2.128, 20.423], [15.75, -3.355, 20.446], [12.548, -0.067, 20.341], [8.343, -4.61, 24.252], [7.854, -9.89, 24.252], [12.249, -2.69, 24.252], [11.761, -7.97, 24.252], [16.156, -0.77, 24.252], [15.667, -6.05, 24.252], [8.099, -7.25, 28.001], [4.681, -3.89, 28.001], [12.005, -5.33, 28.001], [8.587, -1.97, 28.001], [15.912, -3.41, 28.001], [12.493, -0.05, 28.001]]}, "structure_relaxed_by_DFT": {"cell_angstrom": [[2.93, -8.64, 0.0], [11.719, 5.76, 0.0], [0.0, 0.0, 33.501]], "elements": ["Ta", "Ta", "Ta", "Ta", "Ta", "Ta", "Ta", "Ta", "Ta", "Ta", "Ta", "Ta", "Ta", "Ta", "N", "N", "N", "N", "N", "N", "N", "N", "N", "N", "N", "N", "N", "N", "Ta", "Ta", "Ta", "Ta", "Ta", "Ta", "Ta", "Ta", "Ta", "Ta", "Ta", "Ta", "Ta", "Ta", "N", "N", "N", "N", "N", "N", "N", "N", "N", "N", "N", "N", "N", "N", "Ta", "Ta", "Ta", "Ta", "Ta", "Ta", "Ta", "Ta", "Ta", "Ta", "Ta", "Ta", "Ta", "Ta", "N", "N", "N", "N", "N", "N", "N", "N", "N", "N", "N", "N", "N", "N", "Ta", "Ta", "Ta", "Ta", "Ta", "Ta", "Ta", "Ta", "Ta", "Ta", "Ta", "Ta", "Ta", "Ta", "N", "N", "N", "N", "N", "N", "N", "N", "N", "N", "N", "N", "N", "N", "K", "K", "K", "K", "K", "K", "K", "K", "K", "K", "K", "K", "K", "K", "K", "K", "K", "K", "K", "K", "K", "K", "K", "K"], "positions_angstrom": [[4.371, -7.217, 5.958], [13.161, -1.457, 5.958], [10.231, -4.337, 5.958], [7.301, -4.337, 5.958], [4.371, -4.337, 5.958], [13.161, 1.423, 5.958], [10.231, -1.457, 5.958], [7.301, -1.457, 5.958], [4.371, -1.457, 5.958], [1.441, -1.457, 5.958], [10.231, 4.303, 5.958], [10.231, 1.423, 5.958], [7.301, 1.423, 5.958], [4.371, 1.423, 5.958], [5.835, -5.778, 5.5], [2.905, -5.778, 5.5], [11.694, -2.898, 5.5], [8.764, -2.898, 5.5], [5.835, -2.898, 5.5], [2.905, -2.898, 5.5], [11.694, -0.018, 5.5], [8.764, -0.018, 5.5], [5.835, -0.018, 5.5], [2.905, -0.018, 5.5], [11.694, 5.742, 5.5], [11.694, 2.862, 5.5], [8.764, 2.862, 5.5], [5.835, 2.862, 5.5], [5.86, -5.761, 8.303], [2.93, -5.761, 8.303], [11.72, -2.881, 8.303], [8.79, -2.881, 8.303], [5.86, -2.881, 8.303], [2.93, -2.881, 8.303], [11.72, -0.001, 8.303], [8.79, -0.001, 8.303], [5.86, -0.001, 8.303], [2.93, -0.001, 8.303], [0.0, -0.001, 8.303], [11.72, 2.879, 8.303], [8.79, 2.879, 8.303], [5.86, 2.879, 8.303], [4.395, -4.32, 9.175], [1.465, -4.32, 9.175], [10.254, -1.44, 9.175], [7.325, -1.44, 9.175], [4.395, -1.44, 9.175], [1.465, -1.44, 9.175], [10.254, 1.44, 9.175], [7.325, 1.44, 9.175], [4.395, 1.44, 9.175], [4.395, -7.2, 9.175], [13.184, -1.44, 9.175], [10.254, 4.32, 9.175], [10.254, -4.32, 9.175], [7.325, -4.32, 9.175], [4.394, -5.761, 10.86], [13.185, 0.0, 10.865], [10.255, -2.878, 10.861], [7.326, -2.88, 10.862], [4.396, -2.881, 10.861], [1.466, -2.88, 10.862], [10.256, 0.001, 10.86], [7.326, 0.0, 10.856], [4.394, -0.001, 10.86], [1.466, -0.001, 10.864], [13.186, -2.88, 10.861], [10.255, 2.881, 10.864], [7.328, 2.882, 10.857], [7.324, -5.76, 10.853], [5.862, -4.32, 11.702], [2.931, -4.322, 11.707], [11.719, -1.438, 11.706], [8.788, -1.439, 11.705], [5.86, -1.442, 11.702], [2.932, -1.44, 11.709], [11.72, 1.441, 11.708], [8.79, 1.444, 11.703], [5.86, 1.44, 11.693], [5.86, -7.204, 11.703], [2.931, -7.201, 11.708], [11.72, 4.32, 11.708], [11.719, -4.319, 11.707], [8.791, -4.316, 11.7], [5.869, -5.762, 13.402], [2.927, -5.762, 13.428], [11.709, -2.876, 13.409], [8.787, -2.875, 13.431], [5.866, -2.887, 13.418], [2.94, -2.883, 13.413], [11.723, 0.002, 13.428], [8.779, 0.002, 13.402], [5.857, 0.006, 13.407], [2.933, -0.002, 13.436], [0.007, -0.002, 13.422], [11.713, 2.881, 13.42], [8.79, 2.883, 13.432], [5.86, 2.876, 13.39], [4.401, -4.331, 14.11], [1.467, -4.312, 14.108], [10.251, -1.426, 14.11], [7.313, -1.433, 14.112], [4.405, -1.446, 14.109], [1.468, -1.453, 14.11], [10.25, 1.436, 14.104], [7.321, 1.444, 14.097], [4.397, 1.447, 14.093], [4.399, -7.199, 14.102], [13.183, -1.45, 14.109], [10.252, 4.331, 14.108], [10.248, -4.318, 14.107], [7.336, -4.328, 14.102], [9.067, -5.078, 16.586], [8.672, -9.968, 16.619], [12.914, -2.89, 16.597], [12.678, -8.39, 16.592], [16.568, -0.396, 16.624], [16.287, -5.813, 16.61], [7.996, -7.318, 20.518], [4.619, -3.799, 20.544], [11.983, -5.506, 20.455], [8.631, -2.1, 20.474], [15.789, -3.362, 20.501], [12.532, -0.046, 20.451], [8.342, -4.616, 24.247], [7.854, -9.896, 24.247], [12.248, -2.696, 24.247], [11.76, -7.976, 24.247], [16.155, -0.776, 24.247], [15.666, -6.056, 24.247], [8.098, -7.256, 27.996], [4.68, -3.896, 27.996], [12.004, -5.336, 27.996], [8.586, -1.976, 27.996], [15.911, -3.416, 27.996], [12.493, -0.056, 27.996]]}, "work_of_adhesion_is_capped": "The calculated work to part is larger than the metal's own work of cohesion, so the work of adhesion is the latter. The work to part is the interface's, and a margin of under about 0.1 J/m² doesn't settle which would break first.", "run_times": ["search of a film's placings with PET-MAD (136 atoms): 79 s on 16 vCPUs (Intel Xeon).", "r²SCAN+rVV10 relaxation of a slab, 5 runs (24 to 136 atoms): 26 to 302 s each on 16 vCPUs (AMD EPYC, Intel Xeon)."]}